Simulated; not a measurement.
{"formula": "Zr2TiInO", "space_group": "P4/mmm", "property": "electric field gradients and quadrupole couplings", "method": {"name": "r²SCAN", "program": "dft", "known_error": "In our tests on 74 crystals, none a known magnet or with a U, 83 quadrupole couplings lay typically 10% from the measured ones, but small ones can be far off, and in four salts with nearly degenerate d orbitals Fe's Mössbauer splittings were mostly 1.6 to 3 times too large."}, "notes": ["The gradients are for atoms at rest. Vzz is the tensor's principal value of largest size. A coupling is the size of eQVzz/h, for the isotope's tabulated quadrupole moment Q (Stone, IAEA, INDC(NDS)-0833, 2021).", "Spin–orbit coupling is left out, which can move the gradients at and beside In. In our tests it moved some heavy elements' by next to nothing, and Bi's in Bi₂Se₃ by over half.", "The gradients are those of the magnetic state, whose order, uneven filling of the orbitals or slight distortion can give a site a gradient or an asymmetry that the structure's symmetry forbids. Where it makes a site's atoms differ, the largest is given. An NQR line leaves out the hyperfine field of that order, which would split it."], "caution": "Some of these results are doubtful; see the notes after them.", "values": {"sites": {"Zr": {"Vzz_1e21_V_per_m2": -1.3, "asymmetry": 0.01, "isotope": "91Zr", "quadrupole_coupling_size_MHz": 5.55, "highest_NQR_line_MHz": 1.67}, "Ti": {"Vzz_1e21_V_per_m2": -4.15, "asymmetry": 0.0, "isotope": "49Ti", "quadrupole_coupling_size_MHz": 24.8, "highest_NQR_line_MHz": 5.31}, "In": {"Vzz_1e21_V_per_m2": -3.14, "asymmetry": 0.0, "Vzz_axis": "along c", "isotope": "115In", "quadrupole_coupling_size_MHz": 58.6, "highest_NQR_line_MHz": 9.76}, "O": {"Vzz_1e21_V_per_m2": -2.89, "asymmetry": 0.0, "isotope": "17O", "quadrupole_coupling_size_MHz": 1.79, "highest_NQR_line_MHz": 0.538}}}, "structure": {"cell": {"a": 4.618, "c": 4.001}, "sites": [["Zr", "2e", 0, 0.5, 0.5], ["Ti", "1a", 0, 0, 0], ["In", "1c", 0.5, 0.5, 0], ["O", "1b", 0, 0, 0.5]], "relaxed_in": "r²SCAN", "starting_structure": "a calculated one from the Alexandria database"}, "ground_state": {"method": "r²SCAN", "program": "dft", "energy_above_hull_meV_per_atom": 88, "magnetic_order": "ferromagnetic"}, "notes_on_the_results": {"notes": ["By Löwdin's projections, In's p orbital along the axis of Vzz holds 0.88 electrons, and the two across it 0.91 each on average. These counts move charge from anions to cations, so they compare only between sites with like neighbours, and to about 0.03 electron. In our tests an imbalance of under 0.2 electron followed the gradient poorly.", "At Zr, Ti and O, a coarser mesh of k-points may change the gradient by up to a quarter, or by 0.04 × 10²¹ V/m² where it is small.", "The remaining notes are on the crystal's structure and ground state.", "DFT often gives a metal weak moments that the real one lacks, so this one's may not be real."]}, "run_times": {"this_property": ["r²SCAN single point with electric field gradients (5 atoms, 4,536 k-points, spin-polarised): 21 s on 16 vCPUs (AMD EPYC).", "r²SCAN single point with electric field gradients (5 atoms, 2,178 k-points, spin-polarised): 76 s on 4 vCPUs (Intel Xeon).", "r²SCAN single point (5 atoms, 1,008 k-points, spin-polarised): 81 s on 4 vCPUs (Intel Xeon).", "Together these used 16 vCPU-minutes."]}}